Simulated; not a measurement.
{"formula": "SrZrAs2", "space_group": "R-3m", "property": "relaxed structure and formation energy", "method": {"name": "r²SCAN+rVV10", "program": "dft", "known_error": "On compounds with a large volume per atom in our tests, it missed measured formation enthalpies by 0.06 eV per atom and volumes by 1.7% on average. Its competing phases and elements may have used one too. Put on one zero, their energies agreed within 0.13 meV per atom in nine of ten, but about one magnetic run in fifty ended in another state."}, "notes": ["A learned potential took the relaxation's first steps, and DFT finished it. No distortion of lower symmetry was looked for, except any that an order of spins or orbitals brings, so the crystal may be unstable against one.", "The hull is built from a list of measured and predicted phases of these elements, in the same method. Most of those were relaxed by a learned potential and then loosely by DFT, which in a few left the potential's cell as it was.", "In our tests the cohesive energies of 22 transition metals missed by 0.4 eV per atom on average, and a compound carries its elements' errors in proportion.", "The states at the Fermi level are averaged over about 0.1 eV.", "Our list of phases has no other structure of this formula, so none was compared."], "structure": {"cell": {"a": 4.025, "c": 21.128}, "sites": [["Sr", "3a", 0, 0, 0], ["Zr", "3b", 0, 0, 0.5], ["As", "6c", 0, 0, 0.2379]], "relaxed_in": "r²SCAN+rVV10", "before_relaxation": {"source": "a calculated one from the Alexandria database", "space_group": "R-3m", "cell": {"a": 4.046, "c": 21.296}, "sites": [["Sr", "3a", 0, 0, 0], ["Zr", "3b", 0, 0, 0.5], ["As", "6c", 0, 0, 0.2378]]}}, "values": {"formation_energy_eV_per_atom": -1.393, "energy_above_hull_meV_per_atom": 0, "cohesive_energy_eV_per_atom": 4.9, "band_gap_eV": 0.0, "states_at_fermi_level_per_eV_per_atom": 0.11, "unenhanced_sommerfeld_coefficient_mJ_per_K2_per_mol_of_atoms": 0.27, "density_g_per_cm3": 5.52, "volume_Å3_per_atom": 24.7, "magnetic_order": "none", "dimensions_of_bonding": 3, "is_polar": false, "nearest_neighbours_Å": {"Zr–As": 2.77, "Sr–As": 3.08}, "neighbours": {"Sr": "6 As at 3.08 Å [SrAs₆ octahedron, angles 82 to 98°]", "Zr": "6 As at 2.77 Å [ZrAs₆ octahedron, angles 87 to 93°]", "As": "3 Zr at 2.77 Å and 3 Sr at 3.08 Å"}, "lowest_mixture_of_other_formulas": [{"formula": "SrAs", "space_group": "P-62m", "share_of_atoms": 0.5, "formation_energy_eV_per_atom": -1.297, "structure_is_from": "the Materials Project"}, {"formula": "ZrAs", "space_group": "P6_3/mmc", "share_of_atoms": 0.5, "formation_energy_eV_per_atom": -1.352, "structure_is_from": "the Materials Project"}], "energy_above_that_mixture_meV_per_atom": -68}, "notes_on_the_results": {"notes": ["Through its 6 As, Sr shares edges with 6 Sr and 6 Zr, and corners with 6 Zr. Through its 6 As, Zr shares edges with 6 Sr and 6 Zr, and corners with 6 Sr.", "The formation energy is relative to fcc Sr (ferromagnetic in r²SCAN+rVV10, unlike the real metal; the moments lower that metal by about 8 meV per Sr atom), ω-Zr (lower in r²SCAN+rVV10 than its usual form) and grey As.", "The relaxed crystal is itself among the listed phases, one from Alexandria.", "No moments survive from a start with parallel spins.", "Its electrons could fill whole bands, but these overlap the next by at least 0.75 eV."]}, "run_times": {"relaxation_and_ground_state": ["The learned potential PET-MAD, first guess at the structure, which DFT may not use (4 atoms): 10 s on 4 vCPUs (Intel Xeon).", "r²SCAN+rVV10 single point, 3 runs (4 atoms): from 7 s (392 k-points, light settings) to 9 s (392 k-points, spin-polarised, light settings) on 4 vCPUs (AMD EPYC), summing to 24 s.", "r²SCAN+rVV10 relaxation (4 atoms, 400 k-points, 5 steps): 14 s on 4 vCPUs (AMD EPYC).", "r²SCAN+rVV10 relaxation (4 atoms, 2,704 k-points, 4 steps): 11 s on 16 vCPUs (AMD EPYC).", "r²SCAN+rVV10 single point with band energies (4 atoms, 500 k-points, bands at 213 k-points): 15 s on 4 vCPUs (AMD EPYC).", "Together these used 7.1 vCPU-minutes."]}}